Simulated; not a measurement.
{"property": "XPS core-level shifts at a defect", "host": "silicon", "formula": "Si", "space_group": "Fd-3m", "defect": "an interstitial Re", "symbol": "Re_i(+1)", "charge": 1, "series": ["Core-level shifts of Re in silicon", "Core-level shifts of the host's atoms around an interstitial guest in silicon"], "method": "Every value is calculated by DFT, and not measured, in the plane-wave PAW program VASP 6.6.1. The cell has 216 sites, on a lattice from r²SCAN in our DFT code, with one mean-value k-point, a cutoff of 320 eV and the PAW files Re_pv and Si_GW. The start is the lowest state of this charge in an earlier search of many sites, shapes and spins, in r²SCAN and HSE06. Its relaxation is in the meta-GGA r²SCAN, as a closed shell. That state's bonds, charges and core levels are used to choose at most three atoms, within 5.5 Å of the defect. On that structure, r²SCAN, the screened hybrid HSE06 and the GGA PBEsol give each one's binding energy as the difference of two total energies (ΔSCF), without and with a whole core hole. Its electron leaves the cell, the valence electrons relax, and the atoms and the other core electrons are held. The hole has no spin, and there is no spin–orbit coupling. Such an energy holds a constant of the PAW file, so only its shift is given, from a reference in the same supercell. Our own code aligns each cell with the perfect one by its far atoms' core levels, and takes out the potential of a charged defect's images, as Kumagai and Oba's point charges (Phys. Rev. B 89, 195205) in the crystal's calculated static permittivity. The warm-ups start from neutral atoms' density, which in a charged cell draws a harmless warning from VASP's mixer (BRMIX).", "definitions": "A positive shift is to a higher binding energy. It's that between two peaks of one sample, with one Fermi level, in the limit of few defects. A defect that moves the Fermi level also moves all the peaks together, which isn't counted. A charged defect's own potential is counted, with no screening by free carriers or by a nearby defect of the other sign. The initial-state part is from the Kohn–Sham core level in the ground state, and the screening part is the rest, which is negative where the electrons screen the hole better than at the reference. The final state is the one that an SCF with a closed shell reached, and there are no satellites, widths or intensities. Few atoms lie beside a dilute defect, so a shift doesn't show that its peak could be seen. A small v is a vacancy.", "lab_check": "This method missed its lab check, whose mark was a mean miss of 25%. On 36 shifts of a host's atom with one or two known bonds changed, r²SCAN's mean miss was 0.63 eV, or 56% of the measured shifts' mean size (59% in HSE06 and 52% in PBEsol). Of the 34 that were measured at 0.3 eV or more, it gave 33 the right sign and 1 almost no shift, but it gave the smaller shift of Si–H in silicon the wrong sign. All are lines of O, C, Si, Ge or As, so no metal's line was checked, and none was measured at a lone defect in a bulk crystal. They are of the same bond at a surface, at an interface or in a film, where its strain, screening and charge differ. Our shift was too large in 13 of the 14 where our defect was charged (mostly O–H), and too small in 15 of the 22 where it was neutral. On 6 shifts between two forms of a guest, mostly in heavily doped or implanted samples, r²SCAN's mean miss was 2.55 eV (89%), with every sign right. Most of that miss is from two shifts in SiO₂ between forms of opposite charge, which it made about 2.5 times too large.", "known_error": "In our tests in r²SCAN, a cell about twice as large moved 35 shifts at 16 charged defects by a mean 0.02 eV (1.5% of their mean size) and at most 0.08, and 12 shifts at 6 neutral ones by a mean 0.04 eV (6%) and at most 0.15, at a deep defect in silicon. A cutoff of 600 eV with harder PAW files for the light elements moved 20 shifts by a mean 0.01 eV (0.7%). Like atoms' core levels in the perfect cells differ by up to 0.04 eV, and mostly by under 0.01, so a shift of under 0.1 eV means little. Searching 47 defects again, with three times the random moves, found a state that was over 0.1 eV lower at 5 of their 154 stable charges (3%), all in oxides.", "notes": ["With one k-point, atoms that should be alike beside a deep defect in silicon can differ in their places and shifts, and the most shifted of them is the one given. ", "Re's PAW file holds its 5s shell frozen. It wasn't tested, but in our tests on gas molecules such files made Hf's, Ta's and Pt's 4f shifts 20, 16 and 3% larger than all-electron ΔSCF's in PySCF.", "In our tests on a few gas molecules, the frozen core of this PAW file for Si made Si 2p shifts about 10% larger than all-electron ΔSCF's in PySCF with bonds to F or Cl, and about 20% with bonds to O."], "lines": [{"line": "Re 4f", "atom": "Re1", "which": "the defect's own Re", "neighbours_in_r²SCAN": "10 Si at 2.43 to 2.74 Å", "against": "the line of Re_Si(-1) in the same crystal", "note": "With the hole the lowest empty level lies only 0.17 eV in PBEsol above the highest filled one, at this k-point, and the far atoms feel only part of the charge that they do of a hole in the perfect crystal (69% in PBEsol). So some charge may have fallen towards that hole, or another final state may lie close by, and this shift is less sure.", "shift_eV": {"r²SCAN": 1.88, "HSE06": 2.04, "PBEsol": 1.76}, "agreement_between_methods": "The three methods agree on the sign. They span 0.28 eV, or 15% of their mean size.", "parts_in_r²SCAN_eV": {"initial_state": 1.9, "screening": -0.02}, "alignment_and_images_included_in_r²SCAN_eV": 0.47, "reference_sites_in_r²SCAN": [{"neighbours": "4 Si at 2.34 Å"}]}, {"line": "Si 2p", "atom": "Si2", "which": "the Si whose bonds the defect changes most, or one of several such, which is on or near a site of its own, 2.4 Å from the nearest part of the defect", "neighbours_in_r²SCAN": "4 Si at 2.34 to 2.40 Å and 1 Re at 2.43 Å", "against": "the line of Si in the perfect crystal", "shift_eV": {"r²SCAN": 0.7, "HSE06": 0.75, "PBEsol": 0.6}, "agreement_between_methods": "The three methods agree on the sign. They span 0.15 eV, or 22% of their mean size.", "parts_in_r²SCAN_eV": {"initial_state": 0.86, "screening": -0.16}, "alignment_and_images_included_in_r²SCAN_eV": 0.24, "reference_sites_in_r²SCAN": [{"neighbours": "4 Si at 2.36 Å"}]}], "structure_in_r²SCAN": {"shape": "One Re lies between the sites, with 10 Si at 2.43 to 2.74 Å.", "largest_force_eV_per_Å": 0.02, "triplet_above_the_closed_shell_at_this_structure_and_k_point_eV": 0.58, "nearest_and_most_shifted_atoms": {"columns": "atom, x, y and z (Å from the defect's middle), and initial-state shift (eV; Re 4f and Si 2p) from its own site in the perfect crystal, or for one of the defect's own atoms from its reference", "rows": ["Re1 0.000 0.000 0.000 +1.90", "Si2 1.404 1.406 -1.405 +0.86", "Si3 1.403 -1.412 1.414 +0.84", "Si4 -1.415 -1.413 -1.404 +0.84", "Si5 -1.415 1.407 1.415 +0.84", "Si6 2.731 -0.004 0.004 +0.48", "Si7 -0.005 -0.005 -2.732 +0.48", "Si8 -0.007 2.733 0.007 +0.48", "Si9 -0.004 -2.740 0.002 +0.47", "Si10 -0.005 0.001 2.741 +0.47", "Si11 -2.741 -0.001 0.005 +0.47", "Si12 4.068 1.370 1.376 +0.30", "Si13 -1.377 1.369 -4.068 +0.30", "Si14 4.069 -1.376 -1.369 +0.30", "Si15 1.368 -1.376 -4.069 +0.30", "Si16 -1.377 4.070 -1.368 +0.30"]}, "references": {"Re_Si(-1)": "One Re lies on a 4-fold site of Si, with 4 Si at 2.34 Å."}, "primitive_cell_Å": ["0.0000 2.7221 -2.7221", "-2.7221 -2.7221 0.0000", "0.0000 2.7221 2.7221"], "supercell_matrix": [[-3, -6, -3], [-3, 0, 3], [-3, 0, -3]], "nearest_image_Å": 16.3}, "run_times": ["r²SCAN relaxation in VASP, with core levels and a triplet's single point, 2 runs (216 to 217 atoms): 716 to 924 s each on 16 vCPUs (AMD EPYC).", "r²SCAN relaxation of the perfect cell in VASP, with core levels and Bader charges (216 atoms): 466 s on 16 vCPUs (AMD EPYC).", "r²SCAN single point in VASP, and its Bader charges in critic2 (216 atoms): 447 s on 16 vCPUs (Intel Xeon).", "r²SCAN single points without a core hole and with each, in VASP, from a semilocal warm-up, 3 runs (216 to 217 atoms): 488 to 1,049 s each on 16 vCPUs (AMD EPYC, Intel Xeon).", "HSE06 single point without a core hole, in VASP, from a semilocal warm-up, 3 runs (216 to 217 atoms): 946 to 1,374 s each on 16 vCPUs (AMD EPYC, Intel Xeon).", "HSE06 single point with a core hole, in VASP, from a semilocal warm-up, 4 runs (216 to 217 atoms): 870 to 2,454 s each on 16 vCPUs (AMD EPYC, Intel Xeon).", "PBEsol single points without a core hole and with each, in VASP, from a semilocal warm-up, 3 runs (216 to 217 atoms): 297 to 797 s each on 16 vCPUs (AMD EPYC).", "PBEsol single point without a core hole, in VASP, from a semilocal warm-up (216 atoms): 156 s on 16 vCPUs (AMD EPYC)."]}